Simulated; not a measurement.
{"formula": "BaCaAuSi3", "space_group": "Fmmm", "property": "electric field gradients and quadrupole couplings", "method": {"name": "r²SCAN", "program": "dft", "known_error": "These runs use's own PAW data, which differ from the ground state's."}, "notes": ["The gradients are for atoms at rest. Vzz is the tensor's principal value of largest size. A coupling is the size of eQVzz/h, for the isotope's tabulated quadrupole moment Q (Stone, IAEA, INDC(NDS)-0833, 2021). A site's number counts its element's sites in the structure's order.", "Spin–orbit coupling is left out, which can move the gradients at and beside Au. In our tests it moved some heavy elements' by next to nothing, and Bi's in Bi₂Se₃ by over half."], "caution": "Some of these results are doubtful; see the notes after them.", "values": {"sites": {"Ba": {"Vzz_1e21_V_per_m2": -3.23, "asymmetry": 0.48, "isotope": "137Ba", "quadrupole_coupling_size_MHz": 18.5, "highest_NQR_line_MHz": 9.57}, "Ca": {"Vzz_1e21_V_per_m2": -0.69, "asymmetry": 0.33, "isotope": "43Ca", "quadrupole_coupling_size_MHz": 0.68, "highest_NQR_line_MHz": 0.144}, "Au": {"Vzz_1e21_V_per_m2": 40.9, "asymmetry": 0.08, "Vzz_axis": "along b", "isotope": "197Au", "quadrupole_coupling_size_MHz": 540, "highest_NQR_line_MHz": 270}, "Si1": {"Vzz_1e21_V_per_m2": -1.93, "asymmetry": 0.31}, "Si2": {"Vzz_1e21_V_per_m2": 2.02, "asymmetry": 0.0}}}, "structure": {"cell": {"a": 8.384, "b": 9.505, "c": 14.447}, "sites": [["Ba", "8h", 0, 0.2487, 0], ["Ca", "8f", 0.25, 0.25, 0.25], ["Au", "8i", 0, 0, 0.33], ["Si", "8i", 0, 0, 0.1645], ["Si", "16n", 0.2461, 0, 0.084]], "relaxed_in": "r²SCAN", "starting_structure": "a calculated one from the Open Quantum Materials Database"}, "ground_state": {"method": "r²SCAN", "program": "dft", "energy_above_hull_meV_per_atom": 33, "magnetic_order": "none"}, "notes_on_the_results": {"notes": ["By Löwdin's projections in the DFT code, Au's d orbitals hold 9.58 electrons, and dxy + dx²−y² − (dxz + dyz)/2 − dz² is −0.08, with z along the axis of Vzz. These counts move charge from anions to cations, so they compare only between sites with like neighbours, and to about 0.03 electron. A positive imbalance makes Vzz more positive, but uneven p orbitals, which aren't counted, often outweigh it.", "The gradient at Au is less sure than the known error says. Those of linear gold(I) were 11 to 38% too small, and those of square-planar gold(III) up to 1.9 mm/s off, most of all where the measured one is near zero.", "At Ba, Ca, Si1 and Si2, a coarser mesh of k-points may change the gradient by up to a quarter, or by 0.04 × 10²¹ V/m² where it is small."]}, "run_times": {"this_property": ["r²SCAN single point with electric field gradients (12 atoms, 720 k-points): 95 s on 4 vCPUs (Intel Xeon).", "r²SCAN single point with electric field gradients on a coarser k-mesh as a check (12 atoms, 360 k-points): 39 s on 4 vCPUs (Intel Xeon).", "r²SCAN single point (12 atoms, 360 k-points): 11 s on 16 vCPUs (AMD EPYC).", "Together these used 12 vCPU-minutes."]}}